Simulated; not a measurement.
{"formula": "NpZrS4", "space_group": "C2/m", "property": "effective masses", "method": {"name": "r²SCAN+rVV10 without spin–orbit coupling or phonons, as the bare bands' conductivity masses, averaged over each edge's carriers at 300 K", "program": "The DFT code and BoltzTraP2 26.3.1"}, "notes": ["The layers lie in the bc plane.", "A carrier's mass is the harmonic mean over directions.", "The distance to the next band is the least at one k-point, among the states within 0.1 eV of the edge.", "The masses are averaged over magnetic domains.", "The moments are held in their order, which a real crystal may have lost at 300 K. Another order, even of nearly the same energy, can halve or double a heavy mass.", "In reality an actinide's 5f bands are much changed by spin–orbit coupling and by correlation, which are left out, so the figures for any edge that is made of them are only a rough guide.", "The remaining notes are on the crystal's structure and ground state.", "A partly filled 5f shell has several states in r²SCAN, and a calculation can end in one that is up to 0.1 eV per atom above the lowest, with another gap and another ranking of the magnetic orders.", "The ground state's moments on neptunium are the spins alone, without the orbital moments that spin–orbit coupling brings. The real moments on neptunium, and their order, may be quite different, or they may vanish.", "r²SCAN puts the filled 5f levels of neptunium too high and the empty ones too low, so the real gap may be much wider than r²SCAN's.", "r²SCAN+rVV10 can choose the wrong magnetic order, or give one to a crystal that really has none."], "caution": "Some of these results are doubtful; see the notes after them.", "structure": {"cell": {"a": 11.887, "b": 3.858, "c": 6.707, "beta": 101.37}, "sites": [["Np", "2a", 0, 0, 0], ["Zr", "2d", 0, 0.5, 0.5], ["S", "4i", 0.1187, 0, 0.3848], ["S", "4i", 0.3786, 0, 0.1404]], "relaxed_in": "r²SCAN+rVV10", "starting_structure": "a calculated one from the Alexandria database"}, "values": {"electron_mass_mₑ": 2.5, "electron_masses_by_direction_mₑ": {"along b": 1.7, "at 8° from c": 2.3, "at 8° from the normal to the bc plane": 6.0}, "electron_mass_within_layers_mₑ": 2.0, "electron_density_of_states_mass_mₑ": 2.3, "effective_density_of_conduction_states_at_300_K_per_cm3": 9e+19, "distance_to_the_next_conduction_band_of_its_spin_eV": 0.02, "hole_mass_mₑ": 4.4, "hole_masses_by_direction_mₑ": {"at 7° from c": 2.4, "along b": 6.2, "at 7° from the normal to the bc plane": 10}, "hole_mass_within_layers_mₑ": 3.5, "hole_density_of_states_mass_mₑ": 8.8, "effective_density_of_valence_states_at_300_K_per_cm3": 6.6e+20, "distance_to_the_next_valence_band_of_its_spin_eV": 0.0}, "ground_state": {"method": "r²SCAN+rVV10", "program": "dft", "energy_above_hull_meV_per_atom": 109, "magnetic_order": "antiferromagnetic"}, "notes_on_the_results": {"notes": ["The gap of these bands, 1.15 eV, is well under HSE06's, 2.22, so their edges may be other states than the real ones, or have other shapes.", "The magnetic cell is twice as large as the crystal's primitive cell. That folds the bands, so the next band can be the same one, brought from another wavevector."], "on_the_method": {"known_error": "We have no test on magnets or on bands as narrow as its holes', whose masses depend strongly on the functional, and whose real carriers often hop as small polarons."}}, "run_times": {"this_property": ["r²SCAN+rVV10 single point with band energies, 5 runs (12 atoms, 144 k-points, spin-polarised): from 2.6 min (bands at 100 k-points) to 4.5 min (bands at 320 k-points) on 16 vCPUs (Intel Xeon), summing to 18 min.", "BoltzTraP2, band interpolation and Boltzmann transport (12 atoms, 14 bands, 578 irreducible k-points): 13 s on 4 vCPUs (AMD EPYC).", "Together these used 4.7 vCPU-hours."]}}